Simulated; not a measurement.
{"formula": "RbCdIrCl6", "space_group": "P312", "property": "refractive index and optical absorption", "method": {"name": "r²SCAN+rVV10 by independent particles, moved to HSE06's gap, without excitons, local fields, phonons or spin–orbit coupling", "program": "dft", "known_error": "In our tests on 54 crystals with direct gaps over 1.2 eV, it missed the refractive index measured below the gap by 3% on average, while Abbe numbers were about a quarter too high, and absorption near the edge was often only half the measured."}, "notes": ["If p, d or f levels of Ir form a band edge, spin–orbit coupling mixes them, which can brighten a weak or forbidden transition, though not one that parity forbids.", "If this gap lies between the filled and the empty d levels of Ir, excitations within that shell can absorb light far below it.", "The onsets share the error of HSE06's gap. We have no test on such crystals, and in our tests on nine compounds of Pd, Pt or Ir without moments, none an oxide, fluoride or chloride, HSE06 missed the measured gap by 0.3 eV on average, either way.", "The remaining notes are on the crystal's structure and ground state.", "In our tests on compounds of Rh, Ir, Pd, Pt or Au with oxygen or a halogen, the gap in r²SCAN+rVV10 was typically 30 to 50% narrower than HSE06's, which may itself be too wide.", "With spin–orbit coupling a gap in r²SCAN+rVV10 is usually too narrow, so it needn't be nearer the real one than the gap without."], "caution": "Some of these results are doubtful; see the notes after them.", "values": {"refractive_index_at_long_wavelengths": 1.79, "electronic_permittivity": 3.2, "refractive_index_at_589_nm": 1.83, "refractive_index_at_589_nm_by_polarisation": {"across c": 1.84, "along c": 1.8}, "birefringence_at_long_wavelengths": 0.039, "birefringence_at_589_nm": 0.046, "abbe_number": 30, "onset_of_direct_absorption_at_1_per_μm_eV": 3.93, "onset_above_band_gap_eV": 0.08, "onset_of_direct_absorption_at_10_per_μm_eV": 5.5, "direct_absorption_at_589_nm_per_μm": 0, "efficiency_of_an_ideal_solar_cell_0.5_μm_thick_by_direct_absorption_percent": 0.1}, "structure": {"cell": {"a": 6.486, "c": 7.153}, "sites": [["Rb", "1a", 0, 0, 0], ["Cd", "1d", "1/3", "2/3", 0.5], ["Ir", "1f", "2/3", "1/3", 0.5], ["Cl", "6l", 0.3783, 0.0326, 0.6914]], "relaxed_in": "r²SCAN+rVV10", "starting_structure": "a calculated one from the Alexandria database"}, "ground_state": {"method": "r²SCAN+rVV10", "program": "dft", "energy_above_hull_meV_per_atom": 33, "magnetic_order": "none"}, "notes_on_the_results": {"notes": ["Every transition is moved up by 1.22 eV, which makes the least direct gap 3.88 eV, as in HSE06. The band gap in HSE06 is 3.84 eV, and without phonons nothing is absorbed between the two.", "The transition across r²SCAN+rVV10's least direct gap, at L, is forbidden or nearly so: its Kane energy 2|p|²/m is under 0.01 eV. The first transition at that point whose mean Kane energy is 1 eV or more lies 2.51 eV higher.", "The polarisations' onsets lie close together: their spread, from where one reaches 1 per μm to where all do, is 0.02 eV.", "Up to 11 eV, the mean ε₂, smoothed by 0.1 eV, has 5 peaks, of which the lowest in energy and the most prominent are 0.50 at 4.1 eV, 3.9 at 6.4 eV, 7.0 at 7.5 eV and 4.6 at 8.0 eV.", "Spin–orbit coupling, which is left out, narrows the least direct gap by 0.21 eV, and may move the onsets by as much."]}, "run_times": {"this_property": ["HSE06 single point with band energies (9 atoms, 4×4×4 k-mesh, bands at 2 k-points): 43 s on 16 vCPUs (Intel Xeon).", "r²SCAN+rVV10 single point with independent-particle optics (9 atoms, 81 k-points, 96 bands, k·p interpolation between the k-points): 50 s on 4 vCPUs (Intel Xeon).", "r²SCAN+rVV10 single point with independent-particle optics (9 atoms, 81 k-points, 1 k-point for the optics, 25 empty bands): 26 s on 4 vCPUs (Intel Xeon).", "Together these used 17 vCPU-minutes."]}}